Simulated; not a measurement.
{"formula": "C9H18N2O2", "space_group": "P-1", "property": "electric field gradients and quadrupole couplings", "method": {"name": "r²SCAN+rVV10", "program": "dft", "known_error": "In our tests on 74 crystals, 83 quadrupole couplings of various elements lay typically 10% from the measured ones, and within 25% four times in five, though small ones can be far off."}, "notes": ["The gradients are for atoms at rest. Vzz is the tensor's principal value of largest size. A coupling is the size of eQVzz/h, for the isotope's tabulated quadrupole moment Q (Stone, IAEA, INDC(NDS)-0833, 2021). A site's number counts its element's sites in the structure's order.", "Our tests had no ²H, and no ¹⁴N in a molecule. Where water or a CH₃, NH₃ or NH₄ group turns, a measured coupling is an average, and can be far smaller.", "The remaining notes are on the crystal's structure and ground state.", "In a crystal of molecules, the gap in r²SCAN+rVV10 was typically 35 to 45% narrower than by G₀W₀ in our tests."], "caution": "Some of these results are doubtful; see the notes after them.", "values": {"sites": {"C1": {"Vzz_1e21_V_per_m2": 0.73, "asymmetry": 0.69}, "C2": {"Vzz_1e21_V_per_m2": 0.52, "asymmetry": 0.95}, "C3": {"Vzz_1e21_V_per_m2": 3.95, "asymmetry": 0.63}, "C4": {"Vzz_1e21_V_per_m2": -0.33, "asymmetry": 0.11}, "C5": {"Vzz_1e21_V_per_m2": 0.91, "asymmetry": 0.88}, "C6": {"Vzz_1e21_V_per_m2": 0.29, "asymmetry": 0.56}, "C7": {"Vzz_1e21_V_per_m2": 2.38, "asymmetry": 0.68}, "C8": {"Vzz_1e21_V_per_m2": 3.12, "asymmetry": 0.36}, "C9": {"Vzz_1e21_V_per_m2": 0.52, "asymmetry": 0.39}, "H1": {"Vzz_1e21_V_per_m2": 2.59, "asymmetry": 0.24, "isotope": "2H", "quadrupole_coupling_size_MHz": 0.179, "highest_NQR_line_MHz": 0.145}, "H2": {"Vzz_1e21_V_per_m2": 2.74, "asymmetry": 0.03, "isotope": "2H", "quadrupole_coupling_size_MHz": 0.189, "highest_NQR_line_MHz": 0.143}, "H3": {"Vzz_1e21_V_per_m2": 2.83, "asymmetry": 0.02, "isotope": "2H", "quadrupole_coupling_size_MHz": 0.195, "highest_NQR_line_MHz": 0.148}, "H4": {"Vzz_1e21_V_per_m2": 2.78, "asymmetry": 0.02, "isotope": "2H", "quadrupole_coupling_size_MHz": 0.192, "highest_NQR_line_MHz": 0.145}, "H5": {"Vzz_1e21_V_per_m2": 2.72, "asymmetry": 0.03, "isotope": "2H", "quadrupole_coupling_size_MHz": 0.188, "highest_NQR_line_MHz": 0.142}, "H6": {"Vzz_1e21_V_per_m2": 2.74, "asymmetry": 0.06, "isotope": "2H", "quadrupole_coupling_size_MHz": 0.189, "highest_NQR_line_MHz": 0.145}, "H7": {"Vzz_1e21_V_per_m2": 2.73, "asymmetry": 0.03, "isotope": "2H", "quadrupole_coupling_size_MHz": 0.189, "highest_NQR_line_MHz": 0.143}, "H8": {"Vzz_1e21_V_per_m2": 2.78, "asymmetry": 0.03, "isotope": "2H", "quadrupole_coupling_size_MHz": 0.192, "highest_NQR_line_MHz": 0.145}, "H9": {"Vzz_1e21_V_per_m2": 2.74, "asymmetry": 0.03, "isotope": "2H", "quadrupole_coupling_size_MHz": 0.189, "highest_NQR_line_MHz": 0.143}, "H10": {"Vzz_1e21_V_per_m2": 2.7, "asymmetry": 0.05, "isotope": "2H", "quadrupole_coupling_size_MHz": 0.187, "highest_NQR_line_MHz": 0.142}, "H11": {"Vzz_1e21_V_per_m2": 2.73, "asymmetry": 0.07, "isotope": "2H", "quadrupole_coupling_size_MHz": 0.188, "highest_NQR_line_MHz": 0.144}, "H12": {"Vzz_1e21_V_per_m2": 2.64, "asymmetry": 0.01, "isotope": "2H", "quadrupole_coupling_size_MHz": 0.183, "highest_NQR_line_MHz": 0.138}, "H13": {"Vzz_1e21_V_per_m2": 2.83, "asymmetry": 0.02, "isotope": "2H", "quadrupole_coupling_size_MHz": 0.195, "highest_NQR_line_MHz": 0.148}, "H14": {"Vzz_1e21_V_per_m2": 2.82, "asymmetry": 0.02, "isotope": "2H", "quadrupole_coupling_size_MHz": 0.195, "highest_NQR_line_MHz": 0.147}, "H15": {"Vzz_1e21_V_per_m2": 2.81, "asymmetry": 0.02, "isotope": "2H", "quadrupole_coupling_size_MHz": 0.194, "highest_NQR_line_MHz": 0.147}, "H16": {"Vzz_1e21_V_per_m2": 2.8, "asymmetry": 0.02, "isotope": "2H", "quadrupole_coupling_size_MHz": 0.194, "highest_NQR_line_MHz": 0.146}, "H17": {"Vzz_1e21_V_per_m2": 2.82, "asymmetry": 0.02, "isotope": "2H", "quadrupole_coupling_size_MHz": 0.195, "highest_NQR_line_MHz": 0.147}, "H18": {"Vzz_1e21_V_per_m2": 3.26, "asymmetry": 0.15, "isotope": "2H", "quadrupole_coupling_size_MHz": 0.225, "highest_NQR_line_MHz": 0.178}, "O1": {"Vzz_1e21_V_per_m2": -14.8, "asymmetry": 0.21, "isotope": "17O", "quadrupole_coupling_size_MHz": 9.19, "highest_NQR_line_MHz": 2.73}, "O2": {"Vzz_1e21_V_per_m2": -12.5, "asymmetry": 0.76, "isotope": "17O", "quadrupole_coupling_size_MHz": 7.72, "highest_NQR_line_MHz": 2.13}, "N1": {"Vzz_1e21_V_per_m2": -6.02, "asymmetry": 0.59, "Vzz_axis": "at 88° to the line to its nearest atom, an H", "isotope": "14N", "quadrupole_coupling_size_MHz": 2.98, "highest_NQR_line_MHz": 2.67}, "N2": {"Vzz_1e21_V_per_m2": -7.53, "asymmetry": 0.39, "Vzz_axis": "at 88° to the line to its nearest atom, an H", "isotope": "14N", "quadrupole_coupling_size_MHz": 3.72, "highest_NQR_line_MHz": 3.16}}}, "structure": {"cell": {"a": 4.855, "b": 8.549, "c": 11.921, "alpha": 91.11, "beta": 93.38, "gamma": 91.57}, "sites": [["C", "2i", 0.0556, 0.3888, 0.294], ["C", "2i", 0.0707, 0.1082, 0.3576], ["C", "2i", 0.0934, 0.6614, 0.9089], ["C", "2i", 0.104, 0.7467, 0.6553], ["C", "2i", 0.1491, 0.3566, 0.1756], ["C", "2i", 0.203, 0.6954, 0.5416], ["C", "2i", 0.3091, 0.8515, 0.051], ["C", "2i", 0.3066, 0.2106, 0.8202], ["C", "2i", 0.4366, 0.2428, 0.7096], ["H", "2i", 0.0298, 0.1157, 0.055], ["H", "2i", 0.0709, 0.5071, 0.7078], ["H", "2i", 0.0455, 0.9861, 0.6045], ["H", "2i", 0.0271, 0.6605, 0.4841], ["H", "2i", 0.1387, 0.0646, 0.2774], ["H", "2i", 0.1267, 0.2824, 0.8293], ["H", "2i", 0.2383, 0.4178, 0.3497], ["H", "2i", 0.2549, 0.1349, 0.4129], ["H", "2i", 0.2721, 0.4567, 0.1489], ["H", "2i", 0.2791, 0.2547, 0.173], ["H", "2i", 0.2414, 0.0878, 0.8241], ["H", "2i", 0.2859, 0.7771, 0.7117], ["H", "2i", 0.29, 0.2154, 0.6385], ["H", "2i", 0.3158, 0.7902, 0.5026], ["H", "2i", 0.3377, 0.5952, 0.5489], ["H", "2i", 0.3824, 0.8285, 0.2988], ["H", "2i", 0.5009, 0.3659, 0.7052], ["H", "2i", 0.5046, 0.6454, 0.0448], ["O", "2i", 0.2555, 0.5551, 0.9256], ["O", "2i", 0.2868, 0.9831, 0.0945], ["N", "2i", 0.1183, 0.8031, 0.9639], ["N", "2i", 0.5032, 0.7521, 0.0838]], "relaxed_in": "r²SCAN+rVV10", "starting_structure": "a measured one from the Crystallography Open Database"}, "ground_state": {"method": "r²SCAN+rVV10", "program": "dft", "energy_above_hull_meV_per_atom": 70, "magnetic_order": "none"}, "notes_on_the_results": {"notes": ["By Löwdin's projections, N1's p orbital along the axis of Vzz holds 1.57 electrons, and the two across it 1.25 each on average; N2's p orbital along the axis of Vzz holds 1.61 electrons, and the two across it 1.24 each on average. These counts move charge from anions to cations, so they compare only between sites with like neighbours, and to about 0.03 electron. In our tests such counts followed large changes of a gradient, but not always those of about 10%.", "Where the asymmetry is near 1, Vzz's sign and axis say little.", "The remaining notes are on the crystal's structure and ground state.", "Its volume ends 6% smaller than in the measured structure from which it began. The calculation leaves out thermal and zero-point expansion."]}, "run_times": {"this_property": ["r²SCAN+rVV10 single point with electric field gradients (62 atoms, 96 k-points): 22 s on 16 vCPUs (AMD EPYC).", "r²SCAN+rVV10 single point (62 atoms, 96 k-points): 49 s on 16 vCPUs (AMD EPYC).", "Together these used 19 vCPU-minutes."]}}